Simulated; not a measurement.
{"formula": "Y2Zn", "space_group": "I4/mmm", "property": "plasma frequency and Fermi velocity", "method": {"name": "r²SCAN", "program": "The DFT code and BoltzTraP2 26.3.1", "known_error": "In our tests on 28 metals, its plasma frequencies missed the measured ones by 13% in the median and were mostly too high, most of all in the magnets Fe and FeSn, at 1.7 and 2.6 times the measured."}, "notes": ["BoltzTraP2 interpolated the bands from 1016 irreducible k-points. The sums over the Fermi surface are at 300 K, without spin–orbit coupling, averaged over magnetic domains. The plasma frequency is Drude's, unscreened. All electrons are taken to have one mean free path λ, which isn't calculated. Correlations that make electrons heavier are left out.", "These are the figures of the magnetic order that is given, and can change much with that order.", "The remaining notes are on the crystal's structure and ground state.", "r²SCAN can give a metal moments that are too large, or that the real one lacks, and can choose the wrong order."], "caution": "The crystal's structure or ground state is in some doubt; see the notes after the results.", "structure": {"cell": {"a": 3.576, "c": 12.357}, "sites": [["Y", "4e", 0, 0, 0.3572], ["Zn", "2a", 0, 0, 0]], "relaxed_in": "r²SCAN", "starting_structure": "a calculated one, made by putting other elements into a structure from the Materials Project or the Crystallography Open Database and relaxing it with the learned potential PET-OMat"}, "values": {"plasma_frequency_eV": 2.56, "rms_fermi_velocity_1e5_m_per_s": 2.85, "resistivity_times_mean_free_path_1e-16_ohm_m2": 22.7, "lowest_plasma_frequency_eV": 2.09, "highest_plasma_frequency_eV": 2.76, "resistivity_times_mean_free_path_along_best_axis_1e-16_ohm_m2": 19.9, "resistivity_times_mean_free_path_along_worst_axis_1e-16_ohm_m2": 31.6}, "ground_state": {"method": "r²SCAN", "program": "dft", "energy_above_hull_meV_per_atom": 28, "magnetic_order": "antiferromagnetic"}, "notes_on_the_results": {"notes": ["The plasma frequency is 2.76 eV in the ab plane and 2.09 along c, with a root mean square of 2.56. On their own k-mesh, these sums have 0.81 states per eV and atom at the Fermi level.", "The resistivity times λ is 19.9 × 10⁻¹⁶ Ω m² in the ab plane and 31.6 along c, with a harmonic mean of 22.7.", "The remaining notes are on the crystal's structure and ground state.", "The crystal lies 28 meV per atom above another structure of this formula, one from OQMD in space group Pnma."]}, "run_times": {"this_property": ["r²SCAN single point with band energies, 5 runs (6 atoms, 1,600 k-points, spin-polarised): from 30 s (bands at 320 k-points) to 57 s (bands at 1,016 k-points) on 16 vCPUs, summing to 3.8 min.", "BoltzTraP2, band interpolation and Boltzmann transport, 3 runs (6 atoms): from 5 s (10 bands, 144 irreducible k-points) to 9 s (12 bands, 1,016 irreducible k-points) on 4 vCPUs (AMD EPYC), summing to 20 s.", "Together these used 63 vCPU-minutes."]}}